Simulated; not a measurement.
{"material": "amorphous GeSiO₄ on Si", "family": "amorphous insulators on silicon, germanium and other cubic channels", "design": {"channel": "Si", "host": "Ge", "guest": "Si", "share": 0.5, "nitrogen": 0}, "what": "one cell of amorphous GeSiO₄", "formula": "Ge19O76Si19", "method": "Quenched from the melt with the learned potential PET-MAD, which also gave the vibrations, and relaxed with its cell in r²SCAN (our DFT code). The gap with vibrations is from one snapshot, so its difference from the gap at rest is noisy. A gap is at Γ. It passes over one filled level for every 20 anions, and up to as many empty ones that are spread over fewer than ten atoms. The optical permittivity is from r²SCAN in VASP.", "check_against_measurements": {"summary": "This method failed its check, against internal photoemission from one group on 12 channels and photoemission from seven groups on silicon. Between channels, a change in the insulator's conduction edge over the channel's valence edge was 0.68 eV off (root mean square), where 0.5 was allowed and predicting no change gives 0.70. A change of insulator was 0.69 eV off for electrons, against 0.64, and 0.87 for holes, against 0.92. Without silica, both were about twice as far off as predicting no change. Against internal photoemission, the conduction edges of insulators other than silica lay 0.5 eV too low on silicon, on average, and 0.5 eV too high on germanium. Barriers for holes were 0.7 eV too high on average, and Al₂O₃'s and HfO₂'s on silicon 0.9 to 2.3 eV too high. Nine of the alloy channels weren't compared, SiGe among them. The channel's gap, which the barrier for electrons subtracts, is unchecked, as are the density, the permittivity and the bonds.", "properties": {}}, "caveats": ["By our own rule, a cell is partly crystallised if its cations' strongest Bragg peak is over half a perfect crystal's. Glassy ones have 0.15 to 0.4 of it, and some lie between.", "The hybrid's gaps of these glasses can miss those of real films by about 2 eV either way. Silica's is 9.9 eV against a measured 8.9 (Afanas'ev and Stesmans, 2000)."], "quench_ps": 13.8, "partly_crystallised": false, "density_g_cm3": 2.865, "optical_permittivity_zz": 2.283, "gap_ev": {"r2scan": 4.886, "hse06": 6.113, "dielectric_dependent_pbe0": 8.934, "dielectric_dependent_pbe0_with_vibrations": 8.509}, "cations": {"Ge": {"anions_around": 4.0, "median_bond_angstrom": 1.745}, "Si": {"anions_around": 4.0, "median_bond_angstrom": 1.625}}, "largest_force_left_ev_angstrom": 0.024, "structure_from_learned_potential": {"lattice_angstrom": [[12.207, 0.0, 0.0], [0.0, 12.207, 0.0], [0.0, 0.0, 12.207]], "sites_fractional": [["O", 0.077, 0.2079, 0.3968], ["O", 0.219, 0.8265, 0.5535], ["O", 0.96, 0.3725, 0.1212], ["O", 0.782, 0.112, 0.9078], ["Si", 0.444, 0.6423, 0.6051], ["Si", 0.9768, 0.6083, 0.5865], ["Ge", 0.9415, 0.3922, 0.4514], ["Si", 0.1771, 0.2384, 0.3156], ["O", 0.4248, 0.8624, 0.0062], ["O", 0.3141, 0.6223, 0.5915], ["O", 0.8052, 0.8213, 0.9217], ["Si", 0.4147, 0.8528, 0.8743], ["O", 0.4696, 0.6491, 0.124], ["O", 0.1059, 0.5177, 0.134], ["O", 0.5373, 0.9993, 0.573], ["Si", 0.9128, 0.107, 0.8778], ["Ge", 0.6043, 0.4194, 0.3005], ["O", 0.2503, 0.677, 0.3709], ["O", 0.9142, 0.1145, 0.5484], ["Ge", 0.3995, 0.0226, 0.7731], ["O", 0.7834, 0.2524, 0.071], ["Ge", 0.9239, 0.2396, 0.0899], ["O", 0.6368, 0.6793, 0.8378], ["Ge", 0.5084, 0.2403, 0.845], ["O", 0.1725, 0.8927, 0.355], ["O", 0.386, 0.4253, 0.0901], ["Ge", 0.3223, 0.3385, 0.9934], ["O", 0.8428, 0.2992, 0.403], ["O", 0.8487, 0.9849, 0.1714], ["O", 0.6571, 0.0834, 0.0962], ["O", 0.9461, 0.9781, 0.8672], ["O", 0.6347, 0.6954, 0.2692], ["O", 0.7724, 0.7896, 0.3999], ["Ge", 0.411, 0.2711, 0.3602], ["O", 0.5067, 0.585, 0.5032], ["O", 0.9903, 0.5758, 0.7151], ["O", 0.1969, 0.4048, 0.9651], ["O", 0.6086, 0.2379, 0.9467], ["O", 0.962, 0.1644, 0.2052], ["Si", 0.3309, 0.1441, 0.1644], ["Si", 0.0972, 0.8656, 0.0999], ["Si", 0.6615, 0.287, 0.6268], ["O", 0.0015, 0.8317, 0.018], ["O", 0.459, 0.1887, 0.4672], ["O", 0.7827, 0.2741, 0.68], ["O", 0.7158, 0.6274, 0.5818], ["O", 0.9652, 0.009, 0.3541], ["O", 0.6177, 0.4831, 0.1749], ["Si", 0.0522, 0.4183, 0.2058], ["O", 0.2656, 0.6055, 0.0138], ["Si", 0.213, 0.9332, 0.4739], ["Ge", 0.3996, 0.559, 0.0393], ["O", 0.3688, 0.0233, 0.1322], ["O", 0.4905, 0.5442, 0.9283], ["O", 0.5055, 0.9228, 0.8009], ["O", 0.4698, 0.7731, 0.6171], ["O", 0.9901, 0.3251, 0.5737], ["Si", 0.6566, 0.8078, 0.3336], ["Ge", 0.4196, 0.0688, 0.5309], ["O", 0.0963, 0.6205, 0.5315], ["Si", 0.9607, 0.0325, 0.2239], ["Si", 0.1563, 0.5262, 0.0089], ["O", 0.3328, 0.9885, 0.4523], ["Ge", 0.6357, 0.5268, 0.5232], ["O", 0.6556, 0.2873, 0.2946], ["O", 0.2732, 0.291, 0.3911], ["O", 0.8558, 0.5999, 0.8849], ["Si", 0.5129, 0.6317, 0.8322], ["O", 0.7031, 0.8474, 0.6097], ["O", 0.4061, 0.3375, 0.8749], ["O", 0.6703, 0.225, 0.508], ["Si", 0.9347, 0.8517, 0.9056], ["Ge", 0.2178, 0.6891, 0.5117], ["O", 0.6515, 0.9106, 0.2502], ["O", 0.4728, 0.3994, 0.3558], ["Ge", 0.6085, 0.6245, 0.1508], ["O", 0.3018, 0.2117, 0.0537], ["O", 0.3397, 0.8226, 0.2057], ["O", 0.4275, 0.2051, 0.2337], ["O", 0.146, 0.3268, 0.2227], ["Ge", 0.7794, 0.7482, 0.5376], ["Ge", 0.5681, 0.8608, 0.5617], ["Si", 0.9784, 0.6274, 0.8373], ["Ge", 0.2233, 0.7825, 0.2787], ["Ge", 0.0205, 0.0894, 0.4568], ["Ge", 0.9112, 0.224, 0.6423], ["O", 0.0613, 0.9762, 0.1621], ["O", 0.4197, 0.7252, 0.8465], ["O", 0.7084, 0.6592, 0.0568], ["O", 0.6857, 0.4902, 0.3951], ["Ge", 0.7501, 0.6889, 0.9241], ["O", 0.7419, 0.1067, 0.335], ["O", 0.9878, 0.7605, 0.8234], ["Si", 0.7299, 0.2287, 0.3881], ["O", 0.0059, 0.4418, 0.3302], ["O", 0.9533, 0.1694, 0.7672], ["O", 0.1266, 0.0208, 0.5232], ["O", 0.1172, 0.7635, 0.1844], ["O", 0.9088, 0.5172, 0.5151], ["Ge", 0.7194, 0.0294, 0.214], ["O", 0.3079, 0.924, 0.8295], ["O", 0.4897, 0.5794, 0.7131], ["O", 0.5688, 0.2408, 0.713], ["O", 0.6321, 0.4146, 0.6098], ["Si", 0.3366, 0.9004, 0.0972], ["O", 0.2144, 0.8941, 0.0442], ["O", 0.5606, 0.8252, 0.4232], ["Si", 0.7057, 0.1682, 0.0033], ["O", 0.0694, 0.5771, 0.9215], ["O", 0.9143, 0.7268, 0.5754], ["O", 0.4311, 0.1231, 0.867], ["O", 0.3517, 0.088, 0.6561], ["O", 0.2258, 0.1351, 0.2473], ["O", 0.9784, 0.1695, 0.977]]}, "structure_after_r2scan": {"lattice_angstrom": [[12.225, -0.062, 0.205], [-0.062, 12.423, 0.319], [0.205, 0.319, 11.957]], "sites_fractional": [["O", 0.0759, 0.1954, 0.4005], ["O", 0.2013, 0.8145, 0.5721], ["O", 0.9757, 0.3641, 0.1113], ["O", 0.7906, 0.1128, 0.9083], ["Si", 0.4425, 0.6404, 0.6135], ["Si", 0.9672, 0.6038, 0.5827], ["Ge", 0.9369, 0.394, 0.4457], ["Si", 0.1782, 0.2301, 0.3185], ["O", 0.432, 0.8649, 0.0139], ["O", 0.312, 0.6211, 0.6083], ["O", 0.8107, 0.8274, 0.9228], ["Si", 0.4296, 0.8558, 0.8795], ["O", 0.4466, 0.6431, 0.1344], ["O", 0.1124, 0.5143, 0.1241], ["O", 0.5359, 0.9922, 0.5779], ["Si", 0.9216, 0.105, 0.8769], ["Ge", 0.602, 0.4204, 0.2962], ["O", 0.253, 0.6822, 0.3844], ["O", 0.9051, 0.1117, 0.5499], ["Ge", 0.4167, 0.0295, 0.7802], ["O", 0.796, 0.2528, 0.0647], ["Ge", 0.9349, 0.2351, 0.0848], ["O", 0.6506, 0.68, 0.8298], ["Ge", 0.5143, 0.242, 0.8485], ["O", 0.1701, 0.8928, 0.3677], ["O", 0.3743, 0.4223, 0.0884], ["Ge", 0.3193, 0.3417, 0.9862], ["O", 0.8412, 0.3013, 0.398], ["O", 0.8473, 0.9924, 0.1725], ["O", 0.6574, 0.0941, 0.0974], ["O", 0.9552, 0.9792, 0.8666], ["O", 0.6068, 0.703, 0.2729], ["O", 0.7636, 0.787, 0.3847], ["Ge", 0.4115, 0.2605, 0.3495], ["O", 0.5012, 0.5837, 0.5083], ["O", 0.9632, 0.5798, 0.7178], ["O", 0.1981, 0.4081, 0.9494], ["O", 0.6222, 0.247, 0.9395], ["O", 0.9702, 0.1599, 0.2051], ["Si", 0.3261, 0.1457, 0.1551], ["Si", 0.0994, 0.8637, 0.103], ["Si", 0.6617, 0.288, 0.6234], ["O", 0.0097, 0.8276, 0.0174], ["O", 0.4677, 0.1626, 0.4397], ["O", 0.7817, 0.2705, 0.6742], ["O", 0.7116, 0.6252, 0.5741], ["O", 0.9605, 0.002, 0.3593], ["O", 0.6109, 0.4954, 0.1706], ["Si", 0.0587, 0.4133, 0.1993], ["O", 0.2686, 0.6032, 0.9924], ["Si", 0.2023, 0.9242, 0.4918], ["Ge", 0.3949, 0.5566, 0.0395], ["O", 0.3672, 0.0296, 0.1233], ["O", 0.5049, 0.5493, 0.9415], ["O", 0.5225, 0.9307, 0.8065], ["O", 0.4694, 0.7685, 0.6236], ["O", 0.9896, 0.3229, 0.5647], ["Si", 0.6451, 0.8112, 0.3284], ["Ge", 0.4201, 0.0614, 0.533], ["O", 0.0945, 0.6078, 0.5417], ["Si", 0.9608, 0.0296, 0.2255], ["Si", 0.159, 0.5256, 0.9936], ["O", 0.3237, 0.9782, 0.4783], ["Ge", 0.6307, 0.5271, 0.5208], ["O", 0.6609, 0.2954, 0.2831], ["O", 0.2757, 0.271, 0.3958], ["O", 0.8566, 0.6091, 0.9098], ["Si", 0.5252, 0.6356, 0.8372], ["O", 0.7055, 0.8414, 0.6029], ["O", 0.415, 0.34, 0.8724], ["O", 0.6631, 0.2326, 0.503], ["Si", 0.9416, 0.8527, 0.905], ["Ge", 0.2137, 0.6832, 0.5273], ["O", 0.6461, 0.9166, 0.2439], ["O", 0.471, 0.388, 0.3537], ["Ge", 0.5879, 0.6344, 0.1543], ["O", 0.2892, 0.2139, 0.0435], ["O", 0.3402, 0.8336, 0.2167], ["O", 0.422, 0.212, 0.2148], ["O", 0.1525, 0.327, 0.2288], ["Ge", 0.7765, 0.7452, 0.5257], ["Ge", 0.5687, 0.8581, 0.5651], ["Si", 0.9722, 0.632, 0.8389], ["Ge", 0.2222, 0.7883, 0.2906], ["Ge", 0.0141, 0.0783, 0.4619], ["Ge", 0.9096, 0.2212, 0.6369], ["O", 0.0578, 0.9703, 0.1617], ["O", 0.4384, 0.7309, 0.8569], ["O", 0.6848, 0.69, 0.0597], ["O", 0.6784, 0.4913, 0.3896], ["Ge", 0.7496, 0.6994, 0.929], ["O", 0.738, 0.1126, 0.3342], ["O", 0.9883, 0.7631, 0.8199], ["Si", 0.7282, 0.2333, 0.3817], ["O", 0.0039, 0.4425, 0.3206], ["O", 0.9605, 0.1719, 0.7622], ["O", 0.1122, 0.0077, 0.5373], ["O", 0.1191, 0.7653, 0.1963], ["O", 0.9044, 0.5138, 0.5117], ["Ge", 0.7178, 0.0357, 0.2154], ["O", 0.3244, 0.9249, 0.8313], ["O", 0.492, 0.5802, 0.7241], ["O", 0.5679, 0.2368, 0.7111], ["O", 0.6343, 0.4148, 0.6118], ["Si", 0.3389, 0.9062, 0.0997], ["O", 0.2186, 0.8954, 0.0467], ["O", 0.5544, 0.8324, 0.4251], ["Si", 0.7147, 0.1747, 0.9998], ["O", 0.0705, 0.5775, 0.9095], ["O", 0.9125, 0.722, 0.5544], ["O", 0.4413, 0.1228, 0.8792], ["O", 0.3691, 0.1014, 0.6629], ["O", 0.2235, 0.1318, 0.2461], ["O", 0.9883, 0.163, 0.9742]]}, "run_times": ["r²SCAN and HSE06 on the channel's crystal in our DFT code (8 atoms): 26 s on 16 vCPUs (Intel Xeon).", "melt, quench and vibrations of the glass with PET-MAD, 6 runs (114 atoms): 1,034 to 2,218 s each on 4 vCPUs (AMD EPYC, Intel Xeon).", "r²SCAN relaxation of the glass in our DFT code, 6 runs (114 atoms): 96 to 491 s each on 16 vCPUs (AMD EPYC).", "levels of the glass in our DFT code, once with HSE06 and twice with dielectric-dependent PBE0, 6 runs (114 atoms): 272 to 315 s each on 16 vCPUs (AMD EPYC).", "melt and quench of the insulator on the channel with PET-MAD, 10 runs (230 atoms): 519 to 1,600 s each on 16 vCPUs (AMD EPYC, Intel Xeon).", "r²SCAN relaxation of the stack in our DFT code, 10 runs (230 atoms): 78 to 550 s each on 16 vCPUs (AMD EPYC, Intel Xeon)."]}